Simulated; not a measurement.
{"formula": "Ba2CaMg16", "space_group": "R3m", "property": "relaxed structure and formation energy", "method": {"name": "r²SCAN", "program": "dft", "known_error": "On alloys and other crystals with few anions or none in our tests, it missed measured formation enthalpies by 0.05 eV per atom and volumes by 1.5% on average."}, "notes": ["A learned potential took the relaxation's first steps, and DFT finished it. No distortion of lower symmetry was looked for, except any that an order of spins or orbitals brings, so the crystal may be unstable against one.", "The hull is built from a list of measured and predicted phases of these elements, in the same method. Most of those were relaxed by a learned potential and then loosely by DFT, which in a few left the potential's cell as it was.", "The states at the Fermi level are averaged over about 0.1 eV.", "A label such as Ba1 counts that element's sites, in the structure's order.", "The formation energy is relative to bcc Ba, fcc Ca and hcp Mg.", "Our list of phases has no other structure of this formula, so none was compared."], "structure": {"cell": {"a": 10.773, "c": 15.605}, "sites": [["Ba", "3a", 0, 0, 0], ["Ba", "3a", 0, 0, 0.316], ["Ca", "3a", 0, 0, 0.5663], ["Mg", "3a", 0, 0, 0.7711], ["Mg", "9b", 0.1642, 0.8358, 0.1445], ["Mg", "9b", 0.1667, 0.8333, 0.8359], ["Mg", "9b", 0.17, 0.83, 0.4909], ["Mg", "18c", 0.0004, 0.2984, 0.6582]], "relaxed_in": "r²SCAN", "before_relaxation": {"source": "a calculated one from the Alexandria database", "space_group": "R3m", "cell": {"a": 10.767, "c": 15.691}, "sites": [["Ba", "3a", 0, 0, 0], ["Ba", "3a", 0, 0, 0.3167], ["Ca", "3a", 0, 0, 0.5675], ["Mg", "3a", 0, 0, 0.7715], ["Mg", "9b", 0.1641, 0.8359, 0.1446], ["Mg", "9b", 0.167, 0.833, 0.8369], ["Mg", "9b", 0.1699, 0.8301, 0.4911], ["Mg", "18c", 0.0006, 0.2989, 0.6587]]}}, "values": {"formation_energy_eV_per_atom": -0.067, "energy_above_hull_meV_per_atom": 14, "cohesive_energy_eV_per_atom": 1.83, "band_gap_eV": 0.0, "states_at_fermi_level_per_eV_per_atom": 0.54, "unenhanced_sommerfeld_coefficient_mJ_per_K2_per_mol_of_atoms": 1.26, "density_g_per_cm3": 2.24, "volume_Å3_per_atom": 27.51, "magnetic_order": "none", "dimensions_of_bonding": 3, "is_polar": true, "nearest_neighbours_Å": {"Mg–Mg": 3.06, "Ca–Mg": 3.2, "Ba–Mg": 3.57}, "neighbours": {"Ba1": "19 Mg at 3.57 to 4.10 Å", "Ba2": "18 Mg at 3.80 to 4.18 Å and 1 Ca at 3.91 Å", "Ca": "13 Mg at 3.20 to 3.52 Å and 1 Ba at 3.91 Å", "Mg1": "12 Mg (3 at 3.16, 3 at 3.27 and 6 at 3.66 Å), 1 Ca at 3.20 Å and 1 Ba at 3.57 Å", "Mg2": "8 Mg at 3.11 to 3.26 Å, 1 Ca at 3.44 Å and 3 Ba (1 at 3.80, 1 at 4.04 and 1 at 4.07 Å) [distorted icosahedron]", "Mg3": "9 Mg at 3.08 to 3.27 Å and 3 Ba (1 at 3.86, 1 at 4.03 and 1 at 4.08 Å) [distorted icosahedron]", "Mg4": "9 Mg at 3.06 to 3.17 Å, 1 Ca at 3.38 Å and 2 Ba at 4.10 and 4.18 Å [icosahedron]", "Mg5": "9 Mg (8 at 3.06 to 3.26 and 1 at 3.66 Å), 1 Ca at 3.52 Å and 2 Ba at 3.79 and 3.80 Å"}, "lowest_mixture_of_other_formulas": [{"formula": "Ba2Mg17", "space_group": "R-3m", "share_of_atoms": 0.679, "formation_energy_eV_per_atom": -0.068, "structure_is_from": "the Materials Project"}, {"formula": "Ba6Mg23", "space_group": "Fm-3m", "share_of_atoms": 0.164, "formation_energy_eV_per_atom": -0.084, "structure_is_from": "the Materials Project"}, {"formula": "CaMg2", "space_group": "P6_3/mmc", "share_of_atoms": 0.158, "formation_energy_eV_per_atom": -0.131, "structure_is_from": "the Materials Project"}], "energy_above_that_mixture_meV_per_atom": 14}, "notes_on_the_results": {"notes": ["The relaxed crystal is itself among the listed phases, one from Alexandria.", "No moments survive from a start with parallel spins."]}, "run_times": {"relaxation_and_ground_state": ["The learned potential PET-MAD, first guess at the structure, which DFT may not use (19 atoms): 12 s on 4 vCPUs (AMD EPYC).", "r²SCAN single point, 2 runs (19 atoms): 21 s (80 k-points, light settings) and 96 s (3×3×3 k-mesh, spin-polarised) on 4 vCPUs (Intel Xeon).", "r²SCAN single point, 2 runs (19 atoms): 27 s (80 k-points, spin-polarised, light settings) and 28 s (196 k-points) on 16 vCPUs (Intel Xeon).", "r²SCAN relaxation (19 atoms, 80 k-points, 4 steps): 33 s on 16 vCPUs (Intel Xeon).", "r²SCAN single point with band energies (19 atoms, 108 k-points, bands at 69 k-points): 33 s on 16 vCPUs (Intel Xeon).", "Together these used 41 vCPU-minutes."]}}